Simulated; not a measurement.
{"formula": "Co3Ni", "space_group": "R-3m", "property": "magnetic ground state among collinear orders", "method": {"name": "r²SCAN", "program": "dft", "known_error": "On metals of V to Ni other than oxides and halides in our tests, it told rightly whether a magnet has a net moment or is an antiferromagnet in 82 of 96, made strong magnets' net moments 14% too large on average, and gave moments to 13 of 22 that have no magnetic order. Its competing phases and elements may have used any of our builds. Put on one zero, their energies agreed within 0.13 meV per atom in nine of ten, but about one magnetic run in fifty ended in another state."}, "notes": ["The moments are spins alone, and a site's is that within a sphere whose radius is about 0.4 of its atom's shortest bond.", "A label such as Co1 counts that element's sites, in the structure's order.", "Moments that are too large can reverse the polarisation's sign, as they do in iron.", "r²SCAN puts the magnetic metals Cr, Fe and Co too low in energy beside many of their compounds, so one that has been made can seem unstable, most of all where that element is among its competing phases.", "In our tests r²SCAN made most magnetic metals' net moments too large, a few by over half. A weak moment can be several times too large, and even a large one may not be real."], "caution": "Some of these results are doubtful; see the notes after them.", "structure": {"cell": {"a": 2.466, "c": 24.348}, "sites": [["Co", "3a", 0, 0, 0], ["Co", "6c", 0, 0, 0.2502], ["Ni", "3b", 0, 0, 0.5]], "relaxed_in": "r²SCAN", "starting_structure": "a calculated one from the Alexandria database"}, "values": {"magnetic_order": "ferromagnetic", "kind_of_order_is_decided_in_this_method": true, "net_moment_μB_per_formula_unit": 6.21, "magnetisation_T": 1.69, "site_moments_μB": {"Co1": 1.92, "Co2": 1.96, "Ni": 0.77}, "spin_polarisation_at_fermi_level_percent": -68, "list_of_orders": [{"order": "parallel spins", "energy_meV_per_magnetic_atom": 0}, {"order": "spins opposed in none of the Co1–Co1 pairs at 2.47 Å and half of the Co1–Co2 pairs at 2.47 Å", "energy_meV_per_magnetic_atom": 140}, {"order": "spins opposed in 1/3 of the Co1–Co1 pairs at 2.47 Å and 1/6 of the Co1–Co2 pairs at 2.47 Å (0.6 μB on Ni)", "energy_meV_per_magnetic_atom": 150}]}, "ground_state": {"method": "r²SCAN", "program": "dft", "energy_above_hull_meV_per_atom": 36}, "notes_on_the_results": {"notes": ["By their coarse meshes of k-points, the list's energies can be several meV off.", "The polarisation is averaged over about 0.1 eV, and is negative since it favours the minority spin.", "The crystal lies 36 meV per atom above another structure of this formula, one from the Materials Project in space group P6_3/mmc.", "This is the lowest state found from 11 collinear starts. The list's distances and energies, per Co or Ni atom, are from rougher runs with fewer k-points, on the structure relaxed from parallel spins. With the two compared states relaxed and with the full k-points, the best other state lies 125 meV per Co or Ni atom higher. The list leaves out further states, from +173 up."]}}